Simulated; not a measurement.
{"material": "amorphous As₇S₆₉Se₂₄", "family": "selector and phase-change alloys", "design": {"base": "S", "second": "Se", "second_percent": 24, "third": "As", "third_percent": 7, "fourth": null, "fourth_percent": 0}, "nominal_atomic_percent": {"As": 7.0, "S": 69.0, "Se": 24.0}, "method": "One cell of this glass, which learned potentials quenched from the melt and DFT then relaxed. One cell's values scatter about the glass's. The melts were cooled under a load, which was chosen to bring six trial glasses near their measured densities. So fast a quench leaves more disorder than a real glass has, and the composition may really crystallise or unmix. VASP then calculated the cells in r²SCAN+rVV10 at one k-point, without spin. A learned potential proposes how the ions follow a strain or a field, and directions in which it slides are pinned. That can leave one cell's modulus a fifth too high. The moduli are Voigt's averages, an upper bound. Neighbours are counted within 0.4 Å of the sum of their covalent radii but not across four-membered rings, and their means are over the atoms. The mean bond length averages each kind of bond's median. The formation energy is from the elements' crystals and molecules, with no correction. The electrons' responses are plain r²SCAN's. The spectrum is of independent electrons on a finer mesh, with the empty bands raised by HSE06's shift. Tauc's line is fitted where α is 100,000 to 400,000 per cm. The index is at 1550 nm, from that spectrum alone. The index leaves out the defects' absorption, below the Tauc gap or under 0.25 eV in r²SCAN. A nearly gapless cell's index can be a fifth from the others'.", "check_against_measurements": {"summary": "Against measurements on chalcogenide films and glasses, this method's mean error, and its root-mean-square error in a change, were: density 3% low and 4% (32 cases, and 1 with no value); Young's modulus 14% low and 20% (32 cases); index 7% high and 11% (18 cases); dielectric constant κ 4% high and 24% (8 cases, and 2 with no value); Tauc gap 22% low and 29% (27 cases). Over amorphous materials of all sorts, they were 1% high and 2% for 50 bond lengths, and 1% high and 13% for 53 coordination numbers. Between like materials the Tauc gap did no better than predicting no change. There were too few cases to judge dielectric constant κ. No formation energy or thermal conductivity was compared.", "properties": {"density": {"bar": "met", "least_change_taken_as_resolved": "10%"}, "Young's modulus": {"bar": "missed, with an error in a change of 20%, against a bar of 13% and 44% for predicting no change", "least_change_taken_as_resolved": "22%"}, "refractive index": {"bar": "missed, with an error in a change of 11%, against a bar of 3.5% and 22% for predicting no change", "least_change_taken_as_resolved": "13%"}, "mean bond length": {"bar": "missed, with an error in a change of 2.7% among films, against a bar of 2% and 22% for predicting no change", "least_change_taken_as_resolved": "4%"}, "mean coordination number": {"bar": "missed, with an error in a change of 13% (15% among films), against a bar of 10% and 69% for predicting no change", "least_change_taken_as_resolved": "17%"}}, "failed": {"Tauc gap, between like materials": "an error in a change of 29%, against a bar of 9% and 24% for predicting no change"}}, "atoms_in_the_cell": {"As": 6, "S": 68, "Se": 24}, "density_g_per_cm3": 2.742, "youngs_modulus_gpa": 10.52, "mean_coordination": 2.061, "mean_bond_length_angstrom": 2.166, "formation_energy_ev_per_atom": 0.072, "static_dielectric_constant": 5.423, "refractive_index": 2.229, "tauc_gap_ev": 2.113, "bulk_modulus_gpa": 9.542, "shear_modulus_gpa": 3.996, "electronic_dielectric_constant": 5.029, "hse06_gap_between_levels_at_gamma_ev": 2.458, "failures": [], "structure_from_the_learned_potential": {"cubic_cell_side_angstrom": 14.034, "positions_angstrom": {"As": [[1.129, 6.096, 9.128], [5.827, 4.777, 12.995], [8.733, 10.106, 9.399], [11.2, 0.314, 11.53], [11.46, 8.288, 1.539], [12.535, 11.632, 8.224]], "S": [[3.643, 7.64, 1.861], [13.877, 4.976, 13.918], [0.221, 9.069, 10.662], [7.055, 5.998, 3.865], [8.811, 3.232, 13.391], [9.773, 5.433, 6.754], [3.908, 0.036, 1.549], [0.406, 6.987, 11.069], [1.244, 0.78, 13.278], [10.321, 6.572, 2.563], [12.495, 3.271, 8.626], [6.705, 0.526, 7.396], [13.036, 12.745, 6.298], [3.912, 12.429, 8.328], [11.511, 6.251, 4.209], [13.023, 4.044, 6.824], [11.902, 5.391, 13.543], [1.993, 3.533, 11.434], [8.889, 12.578, 13.038], [9.268, 12.307, 9.543], [7.626, 1.633, 3.771], [1.043, 3.565, 6.616], [10.599, 9.47, 10.542], [12.87, 12.807, 11.329], [5.906, 2.55, 3.222], [1.356, 2.917, 4.726], [13.443, 1.362, 13.914], [3.555, 11.148, 0.956], [12.409, 2.089, 12.282], [2.749, 7.741, 5.714], [3.246, 0.392, 5.575], [6.08, 2.77, 10.242], [5.599, 9.707, 6.832], [3.982, 10.472, 11.656], [6.095, 12.213, 4.79], [2.424, 7.898, 0.324], [5.332, 10.002, 10.319], [3.121, 12.42, 2.501], [0.792, 10.038, 12.28], [11.727, 7.399, 13.445], [7.829, 4.854, 0.075], [4.612, 10.84, 5.468], [11.37, 1.54, 8.375], [0.393, 11.49, 5.554], [9.609, 9.348, 0.776], [9.451, 2.039, 8.914], [10.393, 12.413, 7.845], [0.256, 11.326, 1.194], [5.161, 3.446, 4.942], [8.565, 6.113, 8.184], [13.624, 13.186, 9.469], [5.874, 13.532, 1.625], [0.135, 7.531, 7.593], [3.213, 6.982, 9.056], [11.151, 7.737, 9.607], [3.814, 12.682, 11.71], [10.565, 13.593, 13.583], [10.362, 12.707, 4.163], [10.76, 7.153, 5.854], [2.527, 2.257, 9.958], [12.236, 1.45, 3.422], [6.707, 4.698, 5.436], [1.494, 0.838, 4.673], [6.573, 4.66, 10.843], [6.055, 7.72, 4.146], [8.962, 12.247, 2.781], [13.35, 10.083, 4.404], [1.668, 8.76, 7.028]], "Se": [[9.741, 6.129, 10.118], [0.69, 9.753, 2.746], [8.267, 2.022, 7.018], [0.954, 5.933, 3.294], [5.768, 11.345, 0.938], [3.415, 7.068, 12.428], [5.031, 13.326, 10.067], [7.368, 9.949, 11.369], [5.679, 7.17, 12.921], [7.494, 0.147, 12.297], [12.16, 13.352, 2.989], [7.426, 1.571, 0.086], [2.363, 13.744, 7.591], [10.735, 2.421, 2.084], [14.028, 4.254, 1.961], [8.745, 10.03, 2.694], [7.397, 12.632, 6.461], [3.928, 6.261, 7.158], [4.335, 3.008, 8.889], [12.997, 10.528, 13.694], [7.255, 8.834, 5.704], [9.223, 3.233, 3.637], [2.623, 2.539, 13.321], [3.241, 5.646, 2.814]]}}, "structure_relaxed_by_dft": {"cubic_cell_side_angstrom": 13.994, "positions_angstrom": {"As": [[1.199, 6.013, 9.116], [5.807, 4.842, 13.026], [8.809, 10.163, 9.188], [11.32, 0.199, 11.683], [11.265, 8.167, 1.447], [12.625, 11.785, 8.328]], "S": [[3.401, 7.653, 1.974], [13.727, 4.935, 13.898], [0.188, 8.92, 10.639], [6.827, 5.857, 3.587], [8.735, 3.232, 13.418], [9.448, 5.525, 6.557], [4.255, 13.872, 1.128], [0.395, 6.861, 11.075], [1.492, 0.819, 13.21], [9.997, 6.589, 2.489], [12.473, 3.415, 8.62], [6.718, 0.629, 7.452], [13.043, 12.793, 6.327], [3.798, 12.308, 8.353], [11.289, 6.11, 4.045], [13.007, 4.137, 6.787], [11.715, 5.239, 13.569], [2.053, 3.62, 11.347], [8.816, 12.5, 13.016], [9.317, 12.354, 9.635], [7.414, 1.488, 3.891], [1.033, 3.619, 6.544], [10.554, 9.432, 10.474], [13.056, 12.76, 11.396], [5.631, 2.256, 3.337], [1.384, 2.882, 4.691], [13.666, 1.194, 0.068], [3.385, 11.07, 0.89], [12.434, 1.968, 12.616], [2.677, 7.98, 5.807], [3.324, 0.372, 5.574], [6.157, 2.88, 10.279], [5.806, 9.548, 6.62], [4.138, 10.293, 11.659], [6.282, 12.242, 4.833], [2.213, 7.79, 0.409], [5.281, 9.71, 10.175], [3.008, 12.609, 2.217], [0.873, 9.936, 12.19], [11.409, 7.218, 13.318], [7.823, 4.865, 0.163], [4.822, 10.88, 5.43], [11.321, 1.709, 8.487], [0.466, 11.558, 5.582], [9.574, 9.451, 0.612], [9.393, 2.264, 8.925], [10.475, 12.571, 7.964], [13.945, 11.334, 1.121], [4.957, 3.387, 4.96], [8.467, 6.349, 8.091], [13.703, 13.381, 9.548], [6.039, 13.039, 1.484], [0.112, 7.415, 7.599], [3.238, 7.025, 9.053], [11.168, 7.736, 9.517], [4.096, 12.494, 11.744], [10.588, 13.3, 13.644], [10.559, 12.609, 4.115], [10.759, 7.041, 5.747], [2.641, 2.338, 9.887], [12.067, 1.639, 3.534], [6.498, 4.691, 5.268], [1.578, 0.805, 4.661], [6.615, 4.768, 10.897], [6.084, 7.728, 3.824], [9.117, 12.429, 2.685], [13.433, 10.103, 4.457], [1.564, 8.807, 7.233]], "Se": [[9.757, 6.11, 9.92], [0.716, 9.902, 2.717], [8.191, 2.202, 7.037], [0.729, 5.968, 3.36], [5.507, 10.747, 1.254], [3.339, 7.024, 12.523], [5.148, 13.093, 9.979], [7.395, 9.412, 10.97], [5.563, 7.214, 13.183], [7.613, 0.2, 12.23], [12.287, 13.514, 3.048], [7.363, 1.533, 0.125], [2.455, 13.84, 7.636], [10.54, 2.405, 2.097], [13.92, 4.238, 1.984], [8.665, 10.278, 2.456], [7.483, 12.71, 6.593], [3.85, 6.359, 7.093], [4.462, 3.104, 8.868], [13.0, 10.202, 13.551], [7.394, 8.714, 5.354], [8.912, 3.167, 3.552], [2.722, 2.66, 13.248], [3.035, 5.696, 3.05]]}}, "run_times": ["melt and quench on a learned NEP in LAMMPS, and an anneal on PET-MAD-S 1.6, 6 runs (98 to 102 atoms): 838 to 1,431 s each on 4 vCPUs (AMD EPYC, Intel Xeon).", "r²SCAN+rVV10 relaxation in VASP, 6 runs (98 to 102 atoms): 552 to 5,567 s each on 16 vCPUs (AMD EPYC, Intel Xeon).", "r²SCAN response to a field in VASP, 3 runs (98 to 102 atoms): 1,099 to 1,894 s each on 16 vCPUs (AMD EPYC, Intel Xeon).", "r²SCAN+rVV10 force constants in VASP, 3 runs (98 to 102 atoms): 406 to 748 s each on 16 vCPUs (AMD EPYC, Intel Xeon).", "r²SCAN+rVV10 elastic constants in VASP, 5 runs (98 to 102 atoms): 676 to 1,121 s each on 16 vCPUs (AMD EPYC, Intel Xeon).", "HSE06 levels in VASP, 4 runs (98 to 102 atoms): 155 to 3,540 s each on 16 vCPUs (AMD EPYC, Intel Xeon).", "r²SCAN optical spectrum in VASP, 4 runs (98 to 102 atoms): 627 to 1,345 s each on 16 vCPUs (AMD EPYC).", "r²SCAN response to a field in VASP, with no result: 652 s on 16 vCPUs (Intel Xeon).", "r²SCAN+rVV10 elastic constants in VASP, with no result: 2,000 s on 16 vCPUs (Intel Xeon)."]}